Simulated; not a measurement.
{"series": "On amorphous Al₂O₃ with 7.2 F per nm², a compound of Si hands one Cl to one Al atom, and leaves with one of the surface's halogen atoms", "what_changes": "the ligands that stay", "about": "These values are gathered from the members' own records, and the series may have further members that aren't given here. A pair of members is compared in the methods that have both. The methods disagree on it if two put it in opposite orders, each by more than any stated margin, and it's otherwise too close to tell if one is within that margin. Signs are counted likewise. A percentage is null where the mean size is within the margin. Agreement between methods doesn't show that they're right.", "quantities": [{"quantity": "the barrier from the lowest earlier minimum on the surface to the saddle, in eV", "methods_and_checks": ["A model of a step in thermal atomic layer etching. Materials and reagents are varied systematically, so this pair needn't be a known or workable etch. A star marks what is bound to the surface. Each gas is the one written molecule, though some would condense or form dimers, as those of Al and Ga do strongly. Plane-wave PAW DFT on slabs in the DFT code, with no zero-point terms. A learned potential proposed the structures, r²SCAN+rVV10 converged them, and any other method is a single point on those. This sort missed our check against the temperatures at which chlorosilanes begin to exchange Cl for F on fluoride powders, which tests only an order. Over 14 cases, the path's highest point over the free reagent in r²SCAN+rVV10 put 16 of 22 like pairs (73%) in the measured order, where the mark was 75% and chance gives 50%. No other reagent or sort of surface was tested. Si(CH₃)₄, which doesn't react, lay above SiCl₄ on 5 of the 5 fluorides that have both values, where the mark was 5 of 6. No single step's measured barrier was found. RPBE has no dispersion term, so can put a state that dispersion binds, as it does a large adsorbed molecule, far too high. The methods' agreement is therefore also counted without it. A search with twice the effort and another seed led DFT to a highest saddle or a product over 0.1 eV lower in 8 of 28 repeated cases (by up to 1.19 eV), and to another sort of outcome in 3. On bare oxides alone, it found a lower one in 4 of 7. "], "members": [{"member": "SiCl(CH₃)₃", "note": "F* + SiCl(CH₃)₃ → Cl* + SiF(CH₃)₃. Si goes to a terminal F of the same Al atom. It's on the prepared surface, which can rebuild to a lower form. Its own record lists a doubt. It counts from the gas bound at another site.", "r²SCAN+rVV10": 0.95, "HSE06-D3(BJ)": 1.03, "rev-vdW-DF2": 0.98, "RPBE": 1.1, "ωB97M-V": 0.99}, {"member": "SiCl₂(CH₃)₂", "note": "F* + SiCl₂(CH₃)₂ → Cl* + SiFCl(CH₃)₂. Si goes to a terminal F of the same Al atom. It's on the prepared surface, which can rebuild to a lower form. Its own record lists a doubt. It counts from the gas bound at another site.", "r²SCAN+rVV10": 0.77, "HSE06-D3(BJ)": 0.86, "rev-vdW-DF2": 0.8, "RPBE": 0.93, "ωB97M-V": 0.81}, {"member": "SiCl₃(CH₃)", "note": "F* + SiCl₃(CH₃) → Cl* + SiFCl₂(CH₃). Si goes to a terminal F of the same Al atom. It's on the prepared surface, which can rebuild to a lower form. Its own record lists a doubt. It counts from the gas bound at another site.", "r²SCAN+rVV10": 0.68, "HSE06-D3(BJ)": 0.75, "rev-vdW-DF2": 0.68, "RPBE": 0.7, "ωB97M-V": 0.72}, {"member": "SiCl₄", "note": "F* + SiCl₄ → Cl* + SiFCl₃. Si goes to a terminal F of the same Al atom. It's on the prepared surface, which can rebuild to a lower form. Its own record lists a doubt.", "r²SCAN+rVV10": 0.65, "HSE06-D3(BJ)": 0.73, "rev-vdW-DF2": 0.65, "RPBE": 0.67, "ωB97M-V": 0.69}, {"member": "SiHCl(CH₃)₂", "note": "F* + SiHCl(CH₃)₂ → Cl* + SiHF(CH₃)₂. Si goes to a terminal F of the same Al atom. It's on the prepared surface, which can rebuild to a lower form. Its own record lists a doubt. It counts from the gas bound at another site.", "r²SCAN+rVV10": 0.93, "HSE06-D3(BJ)": 0.98, "rev-vdW-DF2": 0.91, "RPBE": 0.85, "ωB97M-V": 0.99}], "agreement": {"margin": 0.03, "all methods but RPBE": {"on_each_member's_sign": {"agree": 5, "disagree": 0}, "on_each_pair's_order": {"agree": 8, "disagree": 0, "too_close_to_tell": 2}}, "all methods": {"on_each_member's_sign": {"agree": 5, "disagree": 0}, "on_each_pair's_order": {"agree": 7, "disagree": 1, "too_close_to_tell": 2}}, "HSE06-D3(BJ) against r²SCAN+rVV10": {"on_each_member's_sign": {"agree": 5, "disagree": 0}, "on_each_pair's_order": {"agree": 8, "disagree": 0, "too_close_to_tell": 2}, "mean_difference": 0.074, "mean_absolute_difference_as_percent_of_the_mean_size": 9.3, "mean_absolute_difference_in_changes_between_members_as_percent_of_their_mean_size": 10.6}, "rev-vdW-DF2 against r²SCAN+rVV10": {"on_each_member's_sign": {"agree": 5, "disagree": 0}, "on_each_pair's_order": {"agree": 8, "disagree": 0, "too_close_to_tell": 2}, "mean_difference": 0.008, "mean_absolute_difference_as_percent_of_the_mean_size": 2.0, "mean_absolute_difference_in_changes_between_members_as_percent_of_their_mean_size": 15.3}, "ωB97M-V against r²SCAN+rVV10": {"on_each_member's_sign": {"agree": 5, "disagree": 0}, "on_each_pair's_order": {"agree": 8, "disagree": 0, "too_close_to_tell": 2}, "mean_difference": 0.044, "mean_absolute_difference_as_percent_of_the_mean_size": 5.5, "mean_absolute_difference_in_changes_between_members_as_percent_of_their_mean_size": 4.7}, "RPBE against r²SCAN+rVV10": {"on_each_member's_sign": {"agree": 5, "disagree": 0}, "on_each_pair's_order": {"agree": 7, "disagree": 1, "too_close_to_tell": 2}, "mean_difference": 0.054, "mean_absolute_difference_as_percent_of_the_mean_size": 10.8, "mean_absolute_difference_in_changes_between_members_as_percent_of_their_mean_size": 71.8}}}, {"quantity": "the largest rise on the whole way from the reactants to the products, any desorption included, in eV", "methods_and_checks": ["A model of a step in thermal atomic layer etching. Materials and reagents are varied systematically, so this pair needn't be a known or workable etch. A star marks what is bound to the surface. Each gas is the one written molecule, though some would condense or form dimers, as those of Al and Ga do strongly. Plane-wave PAW DFT on slabs in the DFT code, with no zero-point terms. A learned potential proposed the structures, r²SCAN+rVV10 converged them, and any other method is a single point on those. This sort missed our check against the temperatures at which chlorosilanes begin to exchange Cl for F on fluoride powders, which tests only an order. Over 14 cases, the path's highest point over the free reagent in r²SCAN+rVV10 put 16 of 22 like pairs (73%) in the measured order, where the mark was 75% and chance gives 50%. No other reagent or sort of surface was tested. Si(CH₃)₄, which doesn't react, lay above SiCl₄ on 5 of the 5 fluorides that have both values, where the mark was 5 of 6. No single step's measured barrier was found. RPBE has no dispersion term, so can put a state that dispersion binds, as it does a large adsorbed molecule, far too high. The methods' agreement is therefore also counted without it. A search with twice the effort and another seed led DFT to a highest saddle or a product over 0.1 eV lower in 8 of 28 repeated cases (by up to 1.19 eV), and to another sort of outcome in 3. On bare oxides alone, it found a lower one in 4 of 7. "], "members": [{"member": "SiCl(CH₃)₃", "note": "F* + SiCl(CH₃)₃ → Cl* + SiF(CH₃)₃. Si goes to a terminal F of the same Al atom. It's on the prepared surface, which can rebuild to a lower form. In r²SCAN+rVV10 it is the leaving molecule's desorption (with any later settling of the surface), after the exchange, from the most strongly bound state that a separate search found, into which no path was calculated. Along the path alone it's 0.95 eV. Its own record lists a doubt.", "r²SCAN+rVV10": 1.22, "HSE06-D3(BJ)": 1.28, "rev-vdW-DF2": 1.11, "RPBE": 1.1, "ωB97M-V": 1.23}, {"member": "SiCl₂(CH₃)₂", "note": "F* + SiCl₂(CH₃)₂ → Cl* + SiFCl(CH₃)₂. Si goes to a terminal F of the same Al atom. It's on the prepared surface, which can rebuild to a lower form. In r²SCAN+rVV10 it is the leaving molecule's desorption (with any later settling of the surface), after the exchange, from the most strongly bound state that a separate search found, into which no path was calculated. Along the path alone it's 0.77 eV. Its own record lists a doubt.", "r²SCAN+rVV10": 1.02, "HSE06-D3(BJ)": 1.09, "rev-vdW-DF2": 0.92, "RPBE": 0.93, "ωB97M-V": 1.04}, {"member": "SiCl₃(CH₃)", "note": "F* + SiCl₃(CH₃) → Cl* + SiFCl₂(CH₃). Si goes to a terminal F of the same Al atom. It's on the prepared surface, which can rebuild to a lower form. In r²SCAN+rVV10 it is the leaving molecule's desorption (with any later settling of the surface), after the exchange, from the most strongly bound state that a separate search found, into which no path was calculated. Along the path alone it's 0.68 eV. Its own record lists a doubt.", "r²SCAN+rVV10": 0.89, "HSE06-D3(BJ)": 0.92, "rev-vdW-DF2": 0.74, "RPBE": 0.81, "ωB97M-V": 0.9}, {"member": "SiCl₄", "note": "F* + SiCl₄ → Cl* + SiFCl₃. Si goes to a terminal F of the same Al atom. It's on the prepared surface, which can rebuild to a lower form. Its own record lists a doubt.", "r²SCAN+rVV10": 0.65, "HSE06-D3(BJ)": 0.73, "rev-vdW-DF2": 0.65, "RPBE": 0.88, "ωB97M-V": 0.69}, {"member": "SiHCl(CH₃)₂", "note": "F* + SiHCl(CH₃)₂ → Cl* + SiHF(CH₃)₂. Si goes to a terminal F of the same Al atom. It's on the prepared surface, which can rebuild to a lower form. In r²SCAN+rVV10 it is the leaving molecule's desorption (with any later settling of the surface), after the exchange, from the most strongly bound state that a separate search found, into which no path was calculated. Along the path alone it's 0.93 eV. Its own record lists a doubt.", "r²SCAN+rVV10": 1.11, "HSE06-D3(BJ)": 1.16, "rev-vdW-DF2": 1.01, "RPBE": 0.85, "ωB97M-V": 1.13}], "agreement": {"margin": 0.03, "all methods but RPBE": {"on_each_member's_sign": {"agree": 5, "disagree": 0}, "on_each_pair's_order": {"agree": 10, "disagree": 0}}, "all methods": {"on_each_member's_sign": {"agree": 5, "disagree": 0}, "on_each_pair's_order": {"agree": 7, "disagree": 2, "too_close_to_tell": 1}}, "HSE06-D3(BJ) against r²SCAN+rVV10": {"on_each_member's_sign": {"agree": 5, "disagree": 0}, "on_each_pair's_order": {"agree": 10, "disagree": 0}, "mean_difference": 0.058, "mean_absolute_difference_as_percent_of_the_mean_size": 5.9, "mean_absolute_difference_in_changes_between_members_as_percent_of_their_mean_size": 8.8}, "rev-vdW-DF2 against r²SCAN+rVV10": {"on_each_member's_sign": {"agree": 5, "disagree": 0}, "on_each_pair's_order": {"agree": 10, "disagree": 0}, "mean_difference": -0.092, "mean_absolute_difference_as_percent_of_the_mean_size": 9.4, "mean_absolute_difference_in_changes_between_members_as_percent_of_their_mean_size": 22.8}, "ωB97M-V against r²SCAN+rVV10": {"on_each_member's_sign": {"agree": 5, "disagree": 0}, "on_each_pair's_order": {"agree": 10, "disagree": 0}, "mean_difference": 0.02, "mean_absolute_difference_as_percent_of_the_mean_size": 2.0, "mean_absolute_difference_in_changes_between_members_as_percent_of_their_mean_size": 5.1}, "RPBE against r²SCAN+rVV10": {"on_each_member's_sign": {"agree": 5, "disagree": 0}, "on_each_pair's_order": {"agree": 7, "disagree": 2, "too_close_to_tell": 1}, "mean_difference": -0.064, "mean_absolute_difference_as_percent_of_the_mean_size": 16.0, "mean_absolute_difference_in_changes_between_members_as_percent_of_their_mean_size": 75.0}}}, {"quantity": "the saddle's energy from the gas, in eV", "methods_and_checks": ["A model of a step in thermal atomic layer etching. Materials and reagents are varied systematically, so this pair needn't be a known or workable etch. A star marks what is bound to the surface. Each gas is the one written molecule, though some would condense or form dimers, as those of Al and Ga do strongly. Plane-wave PAW DFT on slabs in the DFT code, with no zero-point terms. A learned potential proposed the structures, r²SCAN+rVV10 converged them, and any other method is a single point on those. This sort missed our check against the temperatures at which chlorosilanes begin to exchange Cl for F on fluoride powders, which tests only an order. Over 14 cases, the path's highest point over the free reagent in r²SCAN+rVV10 put 16 of 22 like pairs (73%) in the measured order, where the mark was 75% and chance gives 50%. No other reagent or sort of surface was tested. Si(CH₃)₄, which doesn't react, lay above SiCl₄ on 5 of the 5 fluorides that have both values, where the mark was 5 of 6. No single step's measured barrier was found. RPBE has no dispersion term, so can put a state that dispersion binds, as it does a large adsorbed molecule, far too high. The methods' agreement is therefore also counted without it. A search with twice the effort and another seed led DFT to a highest saddle or a product over 0.1 eV lower in 8 of 28 repeated cases (by up to 1.19 eV), and to another sort of outcome in 3. On bare oxides alone, it found a lower one in 4 of 7. "], "members": [{"member": "SiCl(CH₃)₃", "note": "F* + SiCl(CH₃)₃ → Cl* + SiF(CH₃)₃. Si goes to a terminal F of the same Al atom. It's on the prepared surface, which can rebuild to a lower form. Its own record lists a doubt.", "r²SCAN+rVV10": 0.11, "HSE06-D3(BJ)": 0.1, "rev-vdW-DF2": 0.2, "RPBE": 0.93, "ωB97M-V": 0.12}, {"member": "SiCl₂(CH₃)₂", "note": "F* + SiCl₂(CH₃)₂ → Cl* + SiFCl(CH₃)₂. Si goes to a terminal F of the same Al atom. It's on the prepared surface, which can rebuild to a lower form. Its own record lists a doubt.", "r²SCAN+rVV10": 0.01, "HSE06-D3(BJ)": -0.01, "rev-vdW-DF2": 0.1, "RPBE": 0.85, "ωB97M-V": 0.02}, {"member": "SiCl₃(CH₃)", "note": "F* + SiCl₃(CH₃) → Cl* + SiFCl₂(CH₃). Si goes to a terminal F of the same Al atom. It's on the prepared surface, which can rebuild to a lower form. Its own record lists a doubt.", "r²SCAN+rVV10": -0.02, "HSE06-D3(BJ)": -0.07, "rev-vdW-DF2": 0.07, "RPBE": 0.81, "ωB97M-V": -0.01}, {"member": "SiCl₄", "note": "F* + SiCl₄ → Cl* + SiFCl₃. Si goes to a terminal F of the same Al atom. It's on the prepared surface, which can rebuild to a lower form. Its own record lists a doubt.", "r²SCAN+rVV10": 0.12, "HSE06-D3(BJ)": 0.06, "rev-vdW-DF2": 0.2, "RPBE": 0.88, "ωB97M-V": 0.12}, {"member": "SiHCl(CH₃)₂", "note": "F* + SiHCl(CH₃)₂ → Cl* + SiHF(CH₃)₂. Si goes to a terminal F of the same Al atom. It's on the prepared surface, which can rebuild to a lower form. Its own record lists a doubt.", "r²SCAN+rVV10": 0.05, "HSE06-D3(BJ)": 0.03, "rev-vdW-DF2": 0.14, "RPBE": 0.79, "ωB97M-V": 0.07}], "agreement": {"margin": 0.03, "all methods but RPBE": {"on_each_member's_sign": {"agree": 2, "disagree": 1, "too_close_to_tell": 2}, "on_each_pair's_order": {"agree": 7, "disagree": 0, "too_close_to_tell": 3}}, "all methods": {"on_each_member's_sign": {"agree": 2, "disagree": 1, "too_close_to_tell": 2}, "on_each_pair's_order": {"agree": 4, "disagree": 1, "too_close_to_tell": 5}}, "HSE06-D3(BJ) against r²SCAN+rVV10": {"on_each_member's_sign": {"agree": 2, "disagree": 0, "too_close_to_tell": 3}, "on_each_pair's_order": {"agree": 7, "disagree": 0, "too_close_to_tell": 3}, "mean_difference": -0.032, "mean_absolute_difference_as_percent_of_the_mean_size": 51.6, "mean_absolute_difference_in_changes_between_members_as_percent_of_their_mean_size": 34.2}, "rev-vdW-DF2 against r²SCAN+rVV10": {"on_each_member's_sign": {"agree": 3, "disagree": 0, "too_close_to_tell": 2}, "on_each_pair's_order": {"agree": 8, "disagree": 0, "too_close_to_tell": 2}, "mean_difference": 0.088, "mean_absolute_difference_as_percent_of_the_mean_size": 141.9, "mean_absolute_difference_in_changes_between_members_as_percent_of_their_mean_size": 5.3}, "ωB97M-V against r²SCAN+rVV10": {"on_each_member's_sign": {"agree": 3, "disagree": 0, "too_close_to_tell": 2}, "on_each_pair's_order": {"agree": 8, "disagree": 0, "too_close_to_tell": 2}, "mean_difference": 0.01, "mean_absolute_difference_as_percent_of_the_mean_size": 16.1, "mean_absolute_difference_in_changes_between_members_as_percent_of_their_mean_size": 10.5}, "RPBE against r²SCAN+rVV10": {"on_each_member's_sign": {"agree": 3, "disagree": 0, "too_close_to_tell": 2}, "on_each_pair's_order": {"agree": 5, "disagree": 1, "too_close_to_tell": 4}, "mean_difference": 0.798, "mean_absolute_difference_as_percent_of_the_mean_size": 1287.1, "mean_absolute_difference_in_changes_between_members_as_percent_of_their_mean_size": 71.1}}}, {"quantity": "the adsorption energy, in eV", "methods_and_checks": ["A model of a step in thermal atomic layer etching. Materials and reagents are varied systematically, so this pair needn't be a known or workable etch. A star marks what is bound to the surface. Each gas is the one written molecule, though some would condense or form dimers, as those of Al and Ga do strongly. Plane-wave PAW DFT on slabs in the DFT code, with no zero-point terms. A learned potential proposed the structures, r²SCAN+rVV10 converged them, and any other method is a single point on those. This sort missed our check against the temperatures at which chlorosilanes begin to exchange Cl for F on fluoride powders, which tests only an order. Over 14 cases, the path's highest point over the free reagent in r²SCAN+rVV10 put 16 of 22 like pairs (73%) in the measured order, where the mark was 75% and chance gives 50%. No other reagent or sort of surface was tested. Si(CH₃)₄, which doesn't react, lay above SiCl₄ on 5 of the 5 fluorides that have both values, where the mark was 5 of 6. No single step's measured barrier was found. RPBE has no dispersion term, so can put a state that dispersion binds, as it does a large adsorbed molecule, far too high. The methods' agreement is therefore also counted without it. A search with twice the effort and another seed led DFT to a highest saddle or a product over 0.1 eV lower in 8 of 28 repeated cases (by up to 1.19 eV), and to another sort of outcome in 3. On bare oxides alone, it found a lower one in 4 of 7. "], "members": [{"member": "SiCl(CH₃)₃", "note": "F* + SiCl(CH₃)₃ → Cl* + SiF(CH₃)₃. It's on the prepared surface, which can rebuild to a lower form. Its own record lists a doubt.", "r²SCAN+rVV10": -0.84, "HSE06-D3(BJ)": -0.93, "rev-vdW-DF2": -0.78, "RPBE": -0.18, "ωB97M-V": -0.87}, {"member": "SiCl₂(CH₃)₂", "note": "F* + SiCl₂(CH₃)₂ → Cl* + SiFCl(CH₃)₂. It's on the prepared surface, which can rebuild to a lower form. Its own record lists a doubt.", "r²SCAN+rVV10": -0.76, "HSE06-D3(BJ)": -0.87, "rev-vdW-DF2": -0.7, "RPBE": -0.08, "ωB97M-V": -0.78}, {"member": "SiCl₃(CH₃)", "note": "F* + SiCl₃(CH₃) → Cl* + SiFCl₂(CH₃). It's on the prepared surface, which can rebuild to a lower form. Its own record lists a doubt.", "r²SCAN+rVV10": -0.7, "HSE06-D3(BJ)": -0.81, "rev-vdW-DF2": -0.6, "RPBE": 0.11, "ωB97M-V": -0.73}, {"member": "SiCl₄", "note": "F* + SiCl₄ → Cl* + SiFCl₃. It's on the prepared surface, which can rebuild to a lower form. Its own record lists a doubt.", "r²SCAN+rVV10": -0.53, "HSE06-D3(BJ)": -0.66, "rev-vdW-DF2": -0.45, "RPBE": 0.21, "ωB97M-V": -0.57}, {"member": "SiHCl(CH₃)₂", "note": "F* + SiHCl(CH₃)₂ → Cl* + SiHF(CH₃)₂. It's on the prepared surface, which can rebuild to a lower form. Its own record lists a doubt.", "r²SCAN+rVV10": -0.88, "HSE06-D3(BJ)": -0.96, "rev-vdW-DF2": -0.78, "RPBE": -0.05, "ωB97M-V": -0.92}], "agreement": {"margin": 0.03, "all methods but RPBE": {"on_each_member's_sign": {"agree": 5, "disagree": 0}, "on_each_pair's_order": {"agree": 9, "disagree": 0, "too_close_to_tell": 1}}, "all methods": {"on_each_member's_sign": {"agree": 3, "disagree": 2}, "on_each_pair's_order": {"agree": 8, "disagree": 1, "too_close_to_tell": 1}}, "HSE06-D3(BJ) against r²SCAN+rVV10": {"on_each_member's_sign": {"agree": 5, "disagree": 0}, "on_each_pair's_order": {"agree": 9, "disagree": 0, "too_close_to_tell": 1}, "mean_difference": -0.104, "mean_absolute_difference_as_percent_of_the_mean_size": 14.0, "mean_absolute_difference_in_changes_between_members_as_percent_of_their_mean_size": 14.3}, "rev-vdW-DF2 against r²SCAN+rVV10": {"on_each_member's_sign": {"agree": 5, "disagree": 0}, "on_each_pair's_order": {"agree": 9, "disagree": 0, "too_close_to_tell": 1}, "mean_difference": 0.08, "mean_absolute_difference_as_percent_of_the_mean_size": 10.8, "mean_absolute_difference_in_changes_between_members_as_percent_of_their_mean_size": 14.3}, "ωB97M-V against r²SCAN+rVV10": {"on_each_member's_sign": {"agree": 5, "disagree": 0}, "on_each_pair's_order": {"agree": 10, "disagree": 0}, "mean_difference": -0.032, "mean_absolute_difference_as_percent_of_the_mean_size": 4.3, "mean_absolute_difference_in_changes_between_members_as_percent_of_their_mean_size": 6.0}, "RPBE against r²SCAN+rVV10": {"on_each_member's_sign": {"agree": 3, "disagree": 2}, "on_each_pair's_order": {"agree": 8, "disagree": 1, "too_close_to_tell": 1}, "mean_difference": 0.744, "mean_absolute_difference_as_percent_of_the_mean_size": 100.3, "mean_absolute_difference_in_changes_between_members_as_percent_of_their_mean_size": 56.0}}}, {"quantity": "the reaction energy, in eV", "methods_and_checks": ["A model of a step in thermal atomic layer etching. Materials and reagents are varied systematically, so this pair needn't be a known or workable etch. A star marks what is bound to the surface. Each gas is the one written molecule, though some would condense or form dimers, as those of Al and Ga do strongly. Plane-wave PAW DFT on slabs in the DFT code, with no zero-point terms. A learned potential proposed the structures, r²SCAN+rVV10 converged them, and any other method is a single point on those. This sort missed our check against the temperatures at which chlorosilanes begin to exchange Cl for F on fluoride powders, which tests only an order. Over 14 cases, the path's highest point over the free reagent in r²SCAN+rVV10 put 16 of 22 like pairs (73%) in the measured order, where the mark was 75% and chance gives 50%. No other reagent or sort of surface was tested. Si(CH₃)₄, which doesn't react, lay above SiCl₄ on 5 of the 5 fluorides that have both values, where the mark was 5 of 6. No single step's measured barrier was found. RPBE has no dispersion term, so can put a state that dispersion binds, as it does a large adsorbed molecule, far too high. The methods' agreement is therefore also counted without it. A search with twice the effort and another seed led DFT to a highest saddle or a product over 0.1 eV lower in 8 of 28 repeated cases (by up to 1.19 eV), and to another sort of outcome in 3. On bare oxides alone, it found a lower one in 4 of 7. "], "members": [{"member": "SiCl(CH₃)₃", "note": "F* + SiCl(CH₃)₃ → Cl* + SiF(CH₃)₃. It's on the prepared surface, which can rebuild to a lower form. Its own record lists a doubt.", "r²SCAN+rVV10": -0.16, "HSE06-D3(BJ)": -0.18, "rev-vdW-DF2": -0.12, "RPBE": -0.05, "ωB97M-V": -0.17}, {"member": "SiCl₂(CH₃)₂", "note": "F* + SiCl₂(CH₃)₂ → Cl* + SiFCl(CH₃)₂. It's on the prepared surface, which can rebuild to a lower form. Its own record lists a doubt.", "r²SCAN+rVV10": -0.24, "HSE06-D3(BJ)": -0.25, "rev-vdW-DF2": -0.18, "RPBE": -0.12, "ωB97M-V": -0.25}, {"member": "SiCl₃(CH₃)", "note": "F* + SiCl₃(CH₃) → Cl* + SiFCl₂(CH₃). It's on the prepared surface, which can rebuild to a lower form. Its own record lists a doubt.", "r²SCAN+rVV10": -0.29, "HSE06-D3(BJ)": -0.29, "rev-vdW-DF2": -0.22, "RPBE": -0.16, "ωB97M-V": -0.3}, {"member": "SiCl₄", "note": "F* + SiCl₄ → Cl* + SiFCl₃. It's on the prepared surface, which can rebuild to a lower form. Its own record lists a doubt.", "r²SCAN+rVV10": -0.31, "HSE06-D3(BJ)": -0.31, "rev-vdW-DF2": -0.24, "RPBE": -0.17, "ωB97M-V": -0.32}, {"member": "SiHCl(CH₃)₂", "note": "F* + SiHCl(CH₃)₂ → Cl* + SiHF(CH₃)₂. It's on the prepared surface, which can rebuild to a lower form. Its own record lists a doubt.", "r²SCAN+rVV10": -0.16, "HSE06-D3(BJ)": -0.17, "rev-vdW-DF2": -0.12, "RPBE": -0.04, "ωB97M-V": -0.17}], "agreement": {"margin": 0.03, "all methods but RPBE": {"on_each_member's_sign": {"agree": 5, "disagree": 0}, "on_each_pair's_order": {"agree": 8, "disagree": 0, "too_close_to_tell": 2}}, "all methods": {"on_each_member's_sign": {"agree": 5, "disagree": 0}, "on_each_pair's_order": {"agree": 8, "disagree": 0, "too_close_to_tell": 2}}, "HSE06-D3(BJ) against r²SCAN+rVV10": {"on_each_member's_sign": {"agree": 5, "disagree": 0}, "on_each_pair's_order": {"agree": 8, "disagree": 0, "too_close_to_tell": 2}, "mean_difference": -0.008, "mean_absolute_difference_as_percent_of_the_mean_size": 3.4, "mean_absolute_difference_in_changes_between_members_as_percent_of_their_mean_size": 11.6}, "rev-vdW-DF2 against r²SCAN+rVV10": {"on_each_member's_sign": {"agree": 5, "disagree": 0}, "on_each_pair's_order": {"agree": 8, "disagree": 0, "too_close_to_tell": 2}, "mean_difference": 0.056, "mean_absolute_difference_as_percent_of_the_mean_size": 24.1, "mean_absolute_difference_in_changes_between_members_as_percent_of_their_mean_size": 20.9}, "ωB97M-V against r²SCAN+rVV10": {"on_each_member's_sign": {"agree": 5, "disagree": 0}, "on_each_pair's_order": {"agree": 8, "disagree": 0, "too_close_to_tell": 2}, "mean_difference": -0.01, "mean_absolute_difference_as_percent_of_the_mean_size": 4.3, "mean_absolute_difference_in_changes_between_members_as_percent_of_their_mean_size": 0.0}, "RPBE against r²SCAN+rVV10": {"on_each_member's_sign": {"agree": 5, "disagree": 0}, "on_each_pair's_order": {"agree": 8, "disagree": 0, "too_close_to_tell": 2}, "mean_difference": 0.124, "mean_absolute_difference_as_percent_of_the_mean_size": 53.4, "mean_absolute_difference_in_changes_between_members_as_percent_of_their_mean_size": 16.3}}}]}